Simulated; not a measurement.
{"material": "amorphous Si₇₉P₁₅Al₆ oxide", "family": "silicate glasses and oxynitrides", "design": {"base": "Si", "second": "Al", "second_percent": 6, "third": "P", "third_percent": 15, "fourth": null, "fourth_percent": 0, "nitrogen": 0}, "nominal_atomic_percent": {"Al": 1.97, "O": 67.16, "P": 4.93, "Si": 25.94}, "method": "One cell of this glass, which learned potentials quenched from the melt and DFT then relaxed. One cell's values scatter about the glass's. Springs kept the hot anions from pairing. So fast a quench leaves more disorder than a real glass has, and the composition may really crystallise or unmix. VASP then calculated the cells in r²SCAN+rVV10 at one k-point, without spin. A cell counts as relaxed if no force is over 0.15 eV/Å. A learned potential proposes how the ions follow a strain or a field, and directions in which it slides are pinned. That can leave one cell's modulus a fifth too high. The moduli are Voigt's averages, an upper bound. Neighbours are counted within 1.32 times the cation's usual distance to its three nearest anions, and their means are over the cations. The mean bond length averages each kind of bond's median. The formation energy is from the elements' crystals and molecules, whose runs had their own cutoff and k-meshes, with no correction. The electrons' responses are plain r²SCAN's. The spectrum is of independent electrons on a finer mesh, with the empty bands raised by HSE06's shift. Tauc's line is fitted where α is 30,000 to 200,000 per cm, and no gap is given where it ends well below the cells' lowest transitions. The index is at 633 nm, from ε∞ in a finite field, with that spectrum's dispersion.", "check_against_measurements": {"summary": "Against measurements on dense films and bulk glasses of oxides and oxynitrides, this method's mean error, and its root-mean-square error in a change, were: density 1% low and 5% (45 cases); Young's modulus 18% low and 21% (29 cases); index 1% high and 3% (34 cases); dielectric constant κ 3% low and 37% (76 cases); Tauc gap 13% low and 23% (31 cases, and 1 with no value). Over amorphous materials of all sorts, they were 1% high and 2% for 50 bond lengths, and 1% high and 13% for 53 coordination numbers. No formation energy or thermal conductivity was compared.", "properties": {"density": {"bar": "met", "least_change_taken_as_resolved": "12%"}, "Young's modulus": {"bar": "missed, with an error in a change of 21% (23% among films), against a bar of 11% and 64% for predicting no change", "least_change_taken_as_resolved": "26%"}, "refractive index": {"bar": "missed, with an error in a change of 4.1% among films, against a bar of 3.5% and 19% for predicting no change", "least_change_taken_as_resolved": "7%"}, "dielectric constant κ": {"bar": "missed, with an error in a change of 37% (45% among films), against a bar of 15% and 90% for predicting no change", "least_change_taken_as_resolved": "57%"}, "Tauc gap": {"bar": "missed, with an error in a change of 23%, against a bar of 9% and 39% for predicting no change", "least_change_taken_as_resolved": "26%"}, "mean bond length": {"bar": "missed, with an error in a change of 2.7% among films, against a bar of 2% and 22% for predicting no change", "least_change_taken_as_resolved": "4%"}, "mean coordination number": {"bar": "missed, with an error in a change of 13% (15% among films), against a bar of 10% and 69% for predicting no change", "least_change_taken_as_resolved": "17%"}}}, "atoms_in_the_cell": {"Al": 2, "O": 65, "P": 4, "Si": 26}, "density_g_per_cm3": 2.369, "youngs_modulus_gpa": 71.088, "mean_coordination": 4.0, "mean_bond_length_angstrom": 1.618, "formation_energy_ev_per_atom": -2.898, "static_dielectric_constant": 3.98, "refractive_index": 1.492, "tauc_gap_ev": 7.972, "bulk_modulus_gpa": 41.743, "shear_modulus_gpa": 29.226, "electronic_dielectric_constant": 2.203, "hse06_gap_between_levels_at_gamma_ev": 6.47, "failures": [], "structure_from_the_learned_potential": {"cubic_cell_side_angstrom": 11.125, "positions_angstrom": {"Al": [[4.811, 7.243, 3.848], [6.594, 0.932, 6.866]], "O": [[1.693, 6.577, 7.23], [3.181, 0.174, 8.792], [9.136, 9.551, 7.06], [5.405, 5.559, 1.272], [2.403, 10.7, 6.414], [7.075, 11.064, 5.475], [10.004, 2.323, 9.921], [4.584, 6.58, 7.725], [9.442, 1.017, 3.631], [0.487, 0.597, 10.998], [1.428, 2.736, 9.45], [2.657, 2.412, 2.165], [0.604, 0.449, 2.518], [4.276, 9.239, 7.611], [6.095, 1.554, 3.784], [5.356, 0.803, 9.827], [1.073, 7.326, 2.922], [10.111, 9.355, 9.473], [1.922, 1.966, 7.026], [0.355, 2.805, 3.434], [0.005, 0.17, 7.647], [7.388, 2.173, 10.144], [6.741, 3.927, 2.863], [0.52, 3.053, 0.767], [7.322, 0.402, 8.388], [4.122, 0.082, 2.013], [9.313, 5.571, 4.098], [0.593, 8.842, 7.536], [7.376, 10.817, 10.859], [7.331, 10.644, 3.042], [1.245, 5.456, 4.894], [4.782, 7.921, 5.434], [6.945, 6.147, 10.355], [8.805, 7.358, 8.398], [0.16, 6.99, 9.338], [8.468, 7.395, 5.714], [7.173, 2.49, 6.475], [6.251, 6.33, 3.701], [3.397, 6.286, 3.618], [2.619, 8.038, 0.858], [10.289, 5.964, 6.43], [5.183, 2.36, 1.425], [0.743, 4.185, 7.279], [7.954, 5.037, 6.175], [0.429, 0.793, 5.159], [8.419, 3.818, 8.386], [0.524, 9.365, 1.247], [9.316, 7.109, 10.958], [6.64, 8.337, 7.317], [5.899, 4.361, 7.705], [4.59, 5.05, 9.9], [4.886, 0.636, 6.893], [3.302, 1.221, 11.038], [7.752, 1.749, 1.775], [3.966, 9.933, 10.686], [1.592, 4.837, 2.369], [5.009, 10.496, 4.224], [4.769, 7.521, 10.627], [9.505, 10.876, 1.343], [2.515, 9.528, 3.083], [8.796, 4.399, 10.901], [7.945, 5.961, 1.682], [2.494, 8.126, 9.333], [3.273, 4.095, 7.938], [4.869, 8.543, 2.619]], "P": [[3.963, 0.211, 10.089], [9.025, 5.942, 5.471], [7.008, 0.675, 9.855], [6.378, 0.066, 4.154]], "Si": [[9.855, 7.72, 9.584], [8.663, 3.203, 9.837], [8.541, 0.484, 2.386], [7.348, 3.904, 7.166], [3.796, 1.553, 1.474], [8.223, 8.184, 7.128], [0.738, 5.543, 6.404], [11.043, 1.28, 3.729], [3.762, 10.724, 7.287], [6.597, 5.486, 2.429], [8.279, 5.906, 0.126], [5.412, 6.056, 10.865], [1.666, 8.549, 2.072], [10.487, 9.83, 7.936], [6.452, 2.452, 2.425], [5.081, 7.955, 6.974], [0.361, 2.178, 10.543], [4.097, 9.876, 2.941], [1.27, 3.296, 2.181], [1.858, 5.991, 3.484], [11.123, 10.88, 1.184], [1.166, 0.625, 6.57], [4.563, 5.046, 8.272], [1.873, 3.271, 7.972], [3.413, 8.341, 10.634], [1.286, 7.636, 8.368]]}}, "structure_relaxed_by_dft": {"cubic_cell_side_angstrom": 11.093, "positions_angstrom": {"Al": [[4.796, 7.223, 3.849], [6.594, 0.937, 6.841]], "O": [[1.708, 6.579, 7.191], [3.152, 0.195, 8.756], [9.121, 9.558, 7.049], [5.4, 5.554, 1.289], [2.406, 10.685, 6.366], [7.054, 11.019, 5.457], [9.968, 2.288, 9.882], [4.582, 6.574, 7.72], [9.385, 0.963, 3.606], [0.494, 0.56, 10.933], [1.431, 2.701, 9.4], [2.631, 2.382, 2.191], [0.58, 0.431, 2.484], [4.26, 9.232, 7.607], [6.076, 1.537, 3.767], [5.322, 0.81, 9.794], [1.046, 7.283, 2.907], [10.097, 9.344, 9.465], [1.922, 1.992, 6.952], [0.306, 2.785, 3.409], [0.025, 0.204, 7.64], [7.353, 2.159, 10.126], [6.744, 3.906, 2.857], [0.524, 3.016, 0.747], [7.293, 0.403, 8.369], [4.101, 0.069, 2.003], [9.293, 5.59, 4.09], [0.611, 8.846, 7.525], [7.307, 10.764, 10.828], [7.273, 10.58, 3.02], [1.241, 5.416, 4.878], [4.757, 7.916, 5.426], [6.947, 6.105, 10.334], [8.781, 7.357, 8.381], [0.17, 6.974, 9.298], [8.441, 7.404, 5.703], [7.194, 2.488, 6.444], [6.232, 6.295, 3.733], [3.38, 6.279, 3.604], [2.638, 8.002, 0.869], [10.266, 5.996, 6.41], [5.158, 2.354, 1.42], [0.726, 4.198, 7.279], [7.952, 5.053, 6.173], [0.412, 0.767, 5.126], [8.395, 3.821, 8.38], [0.525, 9.31, 1.219], [9.312, 7.08, 10.939], [6.618, 8.343, 7.304], [5.886, 4.342, 7.673], [4.587, 5.033, 9.882], [4.883, 0.659, 6.871], [3.27, 1.225, 11.008], [7.717, 1.714, 1.747], [3.942, 9.92, 10.65], [1.593, 4.806, 2.352], [4.976, 10.47, 4.226], [4.792, 7.514, 10.599], [9.46, 10.81, 1.302], [2.497, 9.48, 3.091], [8.781, 4.363, 10.908], [7.933, 5.965, 1.7], [2.507, 8.102, 9.312], [3.264, 4.096, 7.91], [4.87, 8.513, 2.617]], "P": [[3.93, 0.225, 10.053], [9.004, 5.96, 5.461], [6.963, 0.667, 9.832], [6.35, 0.052, 4.142]], "Si": [[9.837, 7.707, 9.567], [8.636, 3.182, 9.825], [8.492, 0.434, 2.352], [7.345, 3.904, 7.145], [3.77, 1.543, 1.477], [8.202, 8.197, 7.118], [0.737, 5.543, 6.386], [10.982, 1.252, 3.701], [3.752, 10.714, 7.256], [6.592, 5.471, 2.448], [8.277, 5.879, 0.147], [5.414, 6.041, 10.844], [1.657, 8.503, 2.064], [10.473, 9.833, 7.93], [6.436, 2.436, 2.409], [5.063, 7.949, 6.967], [0.364, 2.143, 10.489], [4.078, 9.837, 2.941], [1.246, 3.268, 2.172], [1.844, 5.959, 3.468], [11.08, 10.818, 1.149], [1.166, 0.638, 6.531], [4.558, 5.034, 8.252], [1.868, 3.269, 7.935], [3.426, 8.321, 10.612], [1.304, 7.628, 8.341]]}}, "run_times": ["melt and quench on the learned potential PET-MAD-S 1.6 (with VASP's single points, to correct its pressure), 6 runs (97 to 104 atoms): 4,774 to 7,324 s each on 4 vCPUs (AMD EPYC, Intel Xeon).", "r²SCAN+rVV10 relaxation in VASP, 6 runs (97 to 104 atoms): 303 to 799 s each on 16 vCPUs (AMD EPYC, Intel Xeon).", "r²SCAN response to a field in VASP, 4 runs (97 to 104 atoms): 1,074 to 1,334 s each on 16 vCPUs (AMD EPYC, Intel Xeon).", "r²SCAN response to a field in VASP (again, by damped steps, as the Born charges had missed their sum rule), 2 runs (97 to 98 atoms): 1,548 to 2,092 s each on 16 vCPUs (AMD EPYC, Intel Xeon).", "r²SCAN+rVV10 force constants in VASP, 4 runs (97 to 104 atoms): 426 to 1,059 s each on 16 vCPUs (AMD EPYC, Intel Xeon).", "r²SCAN+rVV10 elastic constants in VASP, 6 runs (97 to 104 atoms): 677 to 1,382 s each on 16 vCPUs (AMD EPYC, Intel Xeon).", "HSE06 levels in VASP, 4 runs (97 to 104 atoms): 143 to 360 s each on 16 vCPUs (AMD EPYC, Intel Xeon).", "r²SCAN optical spectrum in VASP, 4 runs (97 to 104 atoms): 344 to 760 s each on 16 vCPUs (AMD EPYC, Intel Xeon)."]}